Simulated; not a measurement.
{"formula": "KAg2SbBr6", "space_group": "R3", "property": "refractive index and optical absorption", "method": {"name": "r²SCAN+rVV10 by independent particles, moved to HSE06's gap, without excitons, local fields, phonons or spin–orbit coupling", "program": "dft", "known_error": "In our tests on 54 crystals with direct gaps over 1.2 eV, it missed the refractive index measured below the gap by 3% on average, while Abbe numbers were about a quarter too high, and absorption near the edge was often only half the measured."}, "notes": ["If p, d or f levels of Sb form a band edge, spin–orbit coupling mixes them, which can brighten a weak or forbidden transition, though not one that parity forbids, and can shrink the spread between polarisations.", "The onsets share the error of HSE06's gap. In our tests on 80 compounds of Cu or Ag, HSE06 missed the measured gap by 0.35 eV on average, and was usually too narrow.", "Coordinates of k are in the reciprocal axes of the conventional cell.", "The remaining notes are on the crystal's structure and ground state.", "r²SCAN+rVV10 puts Cu's and Ag's filled d levels too high, so such a compound's gap is typically 1 to 2 eV too narrow, and can close.", "With spin–orbit coupling a gap in r²SCAN+rVV10 is usually too narrow, so it needn't be nearer the real one than the gap without."], "caution": "Some of these results are doubtful; see the notes after them.", "structure": {"cell": {"a": 7.345, "c": 19.818}, "sites": [["K", "3a", 0, 0, 0], ["Ag", "3a", 0, 0, 0.1896], ["Ag", "3a", 0, 0, 0.7152], ["Sb", "3a", 0, 0, 0.5226], ["Br", "9b", 0.0059, 0.3347, 0.7809], ["Br", "9b", 0.0779, 0.7319, 0.2761]], "relaxed_in": "r²SCAN+rVV10", "starting_structure": "a calculated one from the Alexandria database"}, "values": {"refractive_index_at_long_wavelengths": 2.12, "electronic_permittivity": 4.52, "refractive_index_at_589_nm": 2.24, "refractive_index_at_589_nm_by_polarisation": {"across c": 2.25, "along c": 2.22}, "birefringence_at_long_wavelengths": 0.022, "birefringence_at_589_nm": 0.033, "abbe_number": 12, "onset_of_direct_absorption_at_1_per_μm_eV": 3.45, "onset_above_band_gap_eV": 0.2, "onset_of_direct_absorption_at_10_per_μm_eV": 3.75, "direct_absorption_at_589_nm_per_μm": 0, "efficiency_of_an_ideal_solar_cell_0.5_μm_thick_by_direct_absorption_percent": 1.7}, "ground_state": {"method": "r²SCAN+rVV10", "program": "dft", "energy_above_hull_meV_per_atom": 41, "magnetic_order": "none"}, "notes_on_the_results": {"notes": ["Every transition is moved up by 0.82 eV, which makes the least direct gap 3.29 eV, as in HSE06. The band gap in HSE06 is 3.25 eV, and without phonons nothing is absorbed between the two.", "The transition across r²SCAN+rVV10's least direct gap, at a point near k = (0, 0, 0.21), is weak: its Kane energy 2|p|²/m is 0.13 eV, as a mean over polarisations (0.19 across c and 0.00 along c). The first transition at that point whose mean Kane energy is 1 eV or more lies 1.36 eV higher.", "Some polarisation reaches 1 per μm at 3.39 eV, and at 3.60 eV all of them do, a spread of 0.21 eV. By axis, it is first reached at 3.39 eV across c and 3.60 eV along c.", "Up to 10 eV, the mean ε₂, smoothed by 0.1 eV, has peaks of 6.8 at 4.2 eV, 5.8 at 6.1 eV and 3.5 at 8.2 eV.", "Spin–orbit coupling, which is left out, narrows the least direct gap by 0.14 eV, and may move the onsets by as much."]}, "run_times": {"this_property": ["HSE06 single point with band energies (10 atoms, 3×3×3 k-mesh, bands at 4 k-points): 28 s on 16 vCPUs (Intel Xeon).", "r²SCAN+rVV10 single point with independent-particle optics (10 atoms, 4×4×4 k-mesh, 107 bands, k·p interpolation between the k-points): 64 s on 4 vCPUs (Intel Xeon).", "r²SCAN+rVV10 single point with independent-particle optics (10 atoms, 4×4×4 k-mesh, 1 k-point for the optics, 20 empty bands): 68 s on 4 vCPUs (Intel Xeon).", "Together these used 16 vCPU-minutes."]}}